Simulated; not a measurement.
{"formula": "Rb2Ca2Si3O9", "space_group": "Pc", "property": "second-order optical susceptibility", "method": {"name": "r²SCAN perturbation theory to third order, for the electrons at low frequency with the ions held", "program": "The DFT code, with our own scripts for the figures over directions", "known_error": "In our tests on 17 crystals with gaps over 1.5 eV in r²SCAN, a main entry was typically 15% from the one measured with infrared light and at worst 3 times it, in NaNO₂, and small entries were far rougher."}, "notes": ["The response has local fields but no excitons, and keeps r²SCAN's own gap, which is about 4.8 eV on its k-mesh, though a mesh can miss the band edges.", "d is half of χ⁽²⁾, in Voigt's notation with x along a, y along b and z normal to both. Symmetry, and Kleinman's at low frequency, gives the entries that aren't listed, and all change sign in the inverted crystal.", "A powder's d is Kurtz and Perry's root mean square over orientations, which ignores phase matching. The largest d is a size, without its sign.", "Miller's ratio is the powder's d over the cube of the mean linear susceptibility.", "The remaining notes are on the crystal's structure and ground state.", "The gap in r²SCAN is typically 20 to 30% too narrow, by our tests."], "values": {"powder_d_pm_per_V": 0.51, "largest_d_with_pump_and_harmonic_polarised_alike_pm_per_V": 0.81, "light_polarised_for_that_d": "at θ = 58° from z and φ = 92° from x", "d_pm_per_V": {"d32": -0.77, "d33": 0.5, "d31": 0.16, "d11": 0.13, "d13": 0.12, "d12": 0.0}, "refractive_indices_for_light_polarised": {"along b": 1.573, "at θ = 22° from z and φ = 0° from x": 1.58, "at θ = 68° from z and φ = 180° from x": 1.584}, "miller_ratio_pm_per_V": 0.154}, "structure": {"cell": {"a": 6.605, "b": 7.408, "c": 12.115, "beta": 119.18}, "sites": [["Rb", "2a", 0, 0.0904, 0], ["Rb", "2a", 0.3882, 0.1597, 0.374], ["Ca", "2a", 0.4342, 0.3338, 0.6873], ["Ca", "2a", 0.9028, 0.4349, 0.4184], ["Si", "2a", 0.4357, 0.3625, 0.9572], ["Si", "2a", 0.6758, 0.0848, 0.1804], ["Si", "2a", 0.9907, 0.2433, 0.7246], ["O", "2a", 0.0368, 0.3232, 0.6161], ["O", "2a", 0.2493, 0.2144, 0.8533], ["O", "2a", 0.3017, 0.4933, 0.0067], ["O", "2a", 0.4525, 0.042, 0.6368], ["O", "2a", 0.5515, 0.4653, 0.8849], ["O", "2a", 0.6315, 0.2338, 0.0686], ["O", "2a", 0.7667, 0.1794, 0.3153], ["O", "2a", 0.8277, 0.3532, 0.7642], ["O", "2a", 0.896, 0.0334, 0.6861]], "relaxed_in": "r²SCAN", "starting_structure": "a calculated one from the Materials Project"}, "ground_state": {"method": "r²SCAN", "program": "dft", "energy_above_hull_meV_per_atom": 0, "magnetic_order": "none"}, "run_times": {"this_property": ["r²SCAN DFPT Raman tensors and χ⁽²⁾ with their ground state (32 atoms, 18 k-points, further k-points of its own for the field's response): 2.1 min on 16 vCPUs (Intel Xeon)."]}}